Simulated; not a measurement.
{"formula": "BiCuW2O8", "space_group": "P-1", "property": "point defect", "of": {"defect": "Cu on Bi's site"}, "method": {"name": "HSE06 supercell at one k-point, with the atoms held where r²SCAN left them after a search in PBEsol, and corrected for its size", "program": "VASP 6.6.1, with our DFT code for the band gap and the permittivities, and pydefect 0.10.1 for the correction"}, "notes": ["Charges from 0 to −4 were calculated, in a supercell of 60 atoms whose images lie 9.5 Å apart. There, at one mean-value k-point, away from Γ, VASP relaxed 20 defect structures with PBEsol, and then, with r²SCAN, the best at each charge that the defect held. A relaxation stops, often at its first step in the second functional, once it is predicted to gain under 4 meV more in the first or 8 meV in the second, and that gain is counted. One that runs out of steps may have up to 50 meV left. The size correction (after Kumagai and Oba) uses a static permittivity of 20 to 78 by axis.", "The remaining notes are on the crystal's structure and ground state.", "A measured crystal that otherwise matches it is reported with a distortion to a lower symmetry, which the calculated one lacks.", "r²SCAN binds monovalent Cu in oxides too weakly against divalent Cu and the metal, by about 0.1 eV for each Cu atom in our test against measurement. So it makes Cu₂O unstable against CuO and Cu, though the real one is stable.", "r²SCAN puts Cu's and Ag's filled d levels too high, so such a compound's gap is typically 0.8 to 1.5 eV too narrow, and can close.", "With spin–orbit coupling a gap in r²SCAN is usually too narrow, so it needn't be nearer the real one than the gap without."], "caution": "Some of these results are doubtful; see the notes after them.", "values": {"stable_charges": null, "transition_levels": null}, "structure": {"cell": {"a": 5.01, "b": 6.052, "c": 6.161, "alpha": 109.45, "beta": 92.08, "gamma": 112.49}, "sites": [["Bi", "1a", 0, 0, 0], ["Cu", "1f", 0.5, 0, 0.5], ["W", "2i", 0.2443, 0.4767, 0.6667], ["O", "2i", 0.003, 0.254, 0.7759], ["O", "2i", 0.032, 0.6899, 0.6623], ["O", "2i", 0.4608, 0.2968, 0.5227], ["O", "2i", 0.4965, 0.7255, 0.9244]], "relaxed_in": "r²SCAN", "starting_structure": "a measured one from the Crystallography Open Database"}, "ground_state": {"method": "r²SCAN", "program": "our DFT code", "energy_above_hull_meV_per_atom": 28, "magnetic_order": "none"}, "notes_on_the_results": {"notes": ["VASP then ran HSE06 on four of the defect's structures and on the perfect cell, with the atoms held. Those are the states that were stable in r²SCAN or might become so, with any other spin that lay lowest in PBEsol but that neither of the two could hold, and the hybrid hasn't tested any other charge. The valence-band top is the perfect cell's highest level, moved by r²SCAN's step from its k-point to the true top, and the gap of 2.3 eV is HSE06's by our DFT code. These values leave out spin–orbit coupling, which narrows the ground state's gap by 0.41 eV.", "Its levels in HSE06 aren't settled, since not every run finished soundly.", "Counting from the valence-band top, the study from r²SCAN's energies, in the same gap, has (0/−1) not settled; (−1/−2) at 0.90 eV.", "These further numbers aren't settled. By HSE06's own states, at −1 and −2, (−1/−2) lies 0.81 eV above the valence-band top.", "The remaining notes are on the crystal's structure and ground state.", "The crystal's relaxation began in space group P1 with 12 atoms in the primitive cell, and ended within 0.03 Å of the higher symmetry of space group P-1."], "on_the_method": {"known_error": "This sort of defect wasn't checked systematically, but donors' levels deeper than 0.1 eV were 0.3 eV from measured ones on average, and anion vacancies' 0.5 eV."}}, "run_times": {"this_property": ["Our DFT code, r²SCAN single point (12 atoms, 64 k-points): 11 s on 4 vCPUs (AMD EPYC).", "Our DFT code, r²SCAN single point (12 atoms, 240 k-points): 10 s on 16 vCPUs (AMD EPYC).", "Our DFT code, HSE06 single point with band energies (12 atoms, 120 k-points, bands at 5 k-points): 4.8 min on 16 vCPUs (AMD EPYC).", "Our DFT code, r²SCAN single point with band energies (12 atoms, 120 k-points, bands at 4 k-points): 25 s on 4 vCPUs (AMD EPYC).", "Our DFT code, r²SCAN DFPT Γ-point phonons, permittivity and Born charges with their ground state (12 atoms, 150 k-points, further k-points of its own for the field's response): 81 s on 16 vCPUs (AMD EPYC).", "pydefect, finite-size charge corrections, 33 runs: 2 to 4 s each on 4 vCPUs, summing to 85 s.", "Its runs, timed or not, include those on the perfect crystal, and the semilocal search for the defect's structures."]}}